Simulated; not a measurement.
{"formula": "ThC", "space_group": "Fm-3m", "property": "relaxed structure and ground state", "method": {"name": "LDA", "program": "dft", "in_general": "The crystal is relaxed with density functional theory in a plane-wave PAW code, using LDA, the local density approximation, with spin. DFT starts from a learned potential's guess (PET-MAD or PET-OMat) where that lies near the starting structure, and from the starting structure too where the guess goes far. A few collinear magnetic orders are tried wherever a moment survives, and the relaxation keeps the starting symmetry unless such an order lowers it. All this is at 0 K, for perfectly ordered crystals, without zero-point energy, spin–orbit coupling, a Hubbard U or long-range dispersion forces.", "caveats": ["Its PAW files were made for PBE, and in tests two programs' LDA formation energies typically differed by 0.01 eV per atom, and by 0.02 in oxides."]}, "notes": ["Thorium has no stable isotope, so this crystal is radioactive."], "structure": {"cell": {"a": 5.265}, "sites": [["Th", "4a", 0, 0, 0], ["C", "4b", 0.5, 0.5, 0.5]], "relaxed_in": "LDA", "starting_structure": "a calculated one from the Materials Project", "before_relaxation": {"space_group": "Fm-3m", "cell": {"a": 5.363}, "sites": [["Th", "4a", 0, 0, 0], ["C", "4b", 0.5, 0.5, 0.5]]}}, "values": {"volume_Å3_per_atom": 18.24, "density_g_per_cm3": 11.11, "formation_energy_eV_per_atom": -0.237, "band_gap_eV": 0.0, "magnetic_order": "none"}, "notes_on_the_results": {"notes": ["Relaxed ThC: space group Fm-3m, 2 atoms in the primitive cell, 18.24 Å³ per atom, 11.11 g/cm³", "Neighbours: Th has 6 C at 2.63 Å and 12 Th at 3.72 Å [ThC₆ octahedron]. C has 6 Th at 2.63 Å.", "Formation energy: −0.237 eV per atom, from fcc Th (space group Fm-3m) and graphite (space group P6_3/mmc).", "Magnetism: no moments. No lower state came from starting with parallel spins.", "Band gap (LDA): none, so it is a metal. The density of states at the Fermi level, averaged over about 0.1 eV, is 0.55 per eV per atom."]}, "run_times": {"this_calculation": ["LDA single point, 4 runs (2 atoms): from 2 s (11×11×11 k-mesh, light settings) to 3 s (11×11×11 k-mesh, spin-polarised, light settings) on 4 vCPUs, summing to 11 s.", "LDA relaxation, 2 runs (2 atoms): 4 s (14×14×14 k-mesh, 5 steps) and 5 s (18×18×18 k-mesh, 4 steps) on 4 vCPUs.", "LDA single point with band energies (2 atoms, 11×11×11 k-mesh, bands at 199 k-points): 3 s on 4 vCPUs (AMD EPYC).", "Together these used 92 vCPU-seconds."]}}